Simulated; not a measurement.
{"formula": "CaAl4O7", "space_group": "C2/c", "property": "band gap", "method": {"name": "HSE06, without phonons or spin–orbit coupling, but for the values that name the coupling", "program": "dft"}, "values": {"band_gap_eV": 5.83, "gap_type": "direct", "valence_top_at": "Γ", "conduction_bottom_at": "Γ", "least_direct_gap_eV": 5.83, "band_gap_with_spin_orbit_eV": 5.83}, "structure": {"cell": {"a": 12.856, "b": 8.875, "c": 5.449, "beta": 106.51}, "sites": [["Ca", "4e", 0, 0.1937, 0.25], ["Al", "8f", 0.1204, 0.4405, 0.7443], ["Al", "8f", 0.1632, 0.0861, 0.8038], ["O", "4e", 0, 0.468, 0.25], ["O", "8f", 0.1153, 0.0533, 0.0689], ["O", "8f", 0.1185, 0.2549, 0.6488], ["O", "8f", 0.1929, 0.4435, 0.0809]], "relaxed_in": "r²SCAN", "starting_structure": "a measured one from the Crystallography Open Database"}, "ground_state": {"method": "r²SCAN", "program": "dft", "energy_above_hull_meV_per_atom": 2, "band_gap_eV": 4.77, "magnetic_order": "none"}, "notes_on_the_results": {"notes": ["Spin–orbit coupling doesn't change the gap in r²SCAN on this structure, and so is taken not to change HSE06's."], "on_the_method": {"known_error": "In our tests on crystals other than halides to which it gave 4 to 6 eV, HSE06 missed 14 measured band gaps by 0.4 eV on average, nearly always too narrow, and 28 edges of absorption by as much, either way."}}, "run_times": {"this_property": ["HSE06 single point (24 atoms, 30 k-points): 60 s on 16 vCPUs (AMD EPYC).", "r²SCAN+SOC single point with band energies (24 atoms, 36 k-points, with a search for the band edges): 4.3 min on 16 vCPUs (AMD EPYC).", "Together these used 86 vCPU-minutes.", "Of these, the runs added for a study of the band edges with spin–orbit coupling used 70 vCPU-minutes."]}}